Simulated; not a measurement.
{"formula": "GaAlSe3", "space_group": "Cmc2_1", "property": "spin–orbit splittings at the band edges", "method": {"name": "r²SCAN with spin–orbit coupling", "program": "dft", "known_error": "In our tests on 11 semiconductors with no atom heavier than tellurium, r²SCAN's split-off energies were typically 5% under the measured ones (in Carrier and Wei, arXiv:cond-mat/0403409), while its gaps are usually too narrow, and its spin splittings have had only one test against measurement (Sakano et al., arXiv:1205.3005)."}, "notes": ["The bands, and so the gap, were made self-consistent with spin–orbit coupling, with no atom moved.", "Coordinates of k are in the reciprocal axes of the conventional cell.", "The remaining notes are on the crystal's structure and ground state.", "The gap in r²SCAN+rVV10 is typically 20 to 30% too narrow, by our tests."], "caution": "Some of these results are doubtful; see the notes after them.", "values": {"r²SCAN_gap_without_the_coupling_eV": 2.19, "r²SCAN_gap_with_the_coupling_eV": 2.12, "valence_top_at": "Γ", "conduction_bottom_at": "near k = (0, 1, 0.27)", "valence_spin_splitting_meV": 0, "valence_spin_splitting_coefficient_α_eV_Å": "under 0.05", "conduction_spin_splitting_meV": 0}, "structure": {"cell": {"a": 3.782, "b": 19.548, "c": 6.189}, "sites": [["Ga", "4a", 0, 0.1206, 0], ["Al", "4a", 0, 0.3308, 0.0625], ["Se", "4a", 0, 0.1083, 0.3783], ["Se", "4a", 0, 0.2276, 0.7962], ["Se", "4a", 0, 0.4335, 0.3305]], "relaxed_in": "r²SCAN+rVV10", "starting_structure": "a calculated one from the Alexandria database"}, "ground_state": {"method": "r²SCAN+rVV10", "program": "dft", "energy_above_hull_meV_per_atom": 15, "magnetic_order": "none"}, "notes_on_the_results": {"notes": ["Without the coupling, the valence edge at Γ has three levels within 252 meV. With it, the second pair of levels there lies 201 meV lower than the first, and the third 369 meV lower. The closest fit to one threefold level has a split-off energy of 209 meV. That doesn't count as a value, since without the coupling another level lies only 207 meV beyond them, and may be among those pairs.", "Without the coupling, the conduction edge isn't a threefold level that lies clear of the other bands, so it gets no split-off energy.", "Spins at the valence edge: the band's two branches lie within 1 meV of each other. Near Γ they have no splitting that is linear in k, or one with a coefficient under 0.05 eV Å. The fit gives about 0.043, which is too small to be resolved here.", "Spins at the conduction edge: the band's two branches lie within 1 meV of each other. The edge is a valley away from the k-points at which time reversal makes them meet, so it has no linear coefficient. Of such points the band comes nearest to the edge at Γ, 134 meV higher, near which its branches part by 2αk, with α of 0.10 eV Å across [0 0 1] and next to nothing along it."]}, "run_times": {"this_property": ["r²SCAN single point, 2 runs (10 atoms): 9 s (40 k-points) and 19 s (200 k-points) on 4 vCPUs (AMD EPYC).", "r²SCAN single point with band energies, 3 runs (10 atoms, 40 k-points): from 9 s (bands at 6 k-points) to 19 s (bands at 63 k-points) on 4 vCPUs (AMD EPYC), summing to 38 s.", "r²SCAN+SOC single point with band energies (10 atoms, 40 k-points, with a search for the band edges over many further k-points): 27 s on 16 vCPUs (AMD EPYC).", "Together these used 12 vCPU-minutes."]}}